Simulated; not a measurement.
{"series": "Scattering at one chosen face of each conductor, with one adsorbed Ni in the cell", "what_changes": "the conductor, and with it the face", "about": "These values are gathered from the members' own records, and the series may have further members that aren't given here. A pair of members is compared in the methods that have both. The methods disagree on it if two put it in opposite orders, each by more than any stated margin, and it's otherwise too close to tell if one is within that margin. Signs are counted likewise. A percentage is null where the mean size is within the margin. Agreement between methods doesn't show that they're right.", "quantities": [{"quantity": "the defect's cross-section, in Å²", "methods_and_checks": ["Plane-wave PAW DFT in the DFT code gave the probabilities with which the face reflects each Bloch state at the Fermi level of a half-infinite crystal into each other one. Boltzmann's equation then gave what that costs a current along the face, with the crystal's own band velocities and one mean free path for all states. Nothing is fitted. Structures were relaxed in r²SCAN (with rVV10 under a sheet), in cells about 1 nm wide, but for steps and ordered layers. A learned potential first relaxed any defects and roughness, and annealed or melted any cover that was laid at random, which may have ordered. All methods share those structures. Faces and their endings were chosen by their geometry, and not by their energies. drift_lost is 0 for a face that keeps every electron's velocity along it, and 1 for a diffuse one, and it passes 1 where electrons are turned back. One minus it is the specularity that gives a thick film the same resistivity under Fuchs' boundary condition on this crystal's own Fermi surface. That isn't the one that the free-electron formula would fit, nor the share that keeps its wavevector. The added resistivity times the thickness is for one such face on a film that is much thicker than the mean free path, and doesn't depend on that path. Both are means over the current's directions in the face, unless one is named. A point defect's cross-section is the rise in drift_lost over the flat bare face's, times the area for each defect. The atoms are frozen. Left out are roughness on scales beyond the cell, any conduction by surface states or by a covering layer itself, collisions while an electron lingers at the face, and a thin film's own quantised bands. This method missed its lab check. The main method differed from 14 measured rises in resistivity of thin single-crystal films, of 6 elemental metals, by a factor of 1.8 on average (all too low), with a guessed roughness or cover and the other face diffuse. In the one magnet it was over fourfold too low. It differed from 12 measured effects of covering or roughening a face by a factor of 2.0 on average, and on differences between one metal's covers did hardly better than predicting none. Nearly all of those measurements are from one laboratory. No compound has a firm check. Earlier calculations of scattering at faces missed too. For adsorbates in eight small cells, a cutoff of 570 eV, a thicker slab and a denser self-consistent mesh each moved drift_lost by at most 1.5%, four times the summed k-points by at most 3% (but one bare face's by 7%), and a deeper and finer relaxation by at most 6%. Cells 1.5 times as wide moved it by at most 3% for four rough faces and by +13% for an oxidised one, and raised four lone adsorbates' cross-sections by 0 to 23%. A smearing of 0.2 eV can itself change a face's reflections. Quantum wave packets, in tight-binding models fitted to DFT, were run on wide unrelaxed films 4 to 10 nm thick, with a lifetime of 15 fs. Their rise over the bulk's resistivity was the following multiple of this model's for the same finite film: 1.07 to 1.4 for rough Cu(111) and Cu(100), 1.4 to 1.6 for rough Rh(111), 1.6 to 2.4 for rough Mo(100), 0.8 to 0.9 for flat Cu(111), 1.2 to 1.3 for flat Rh(111), and 1.6 to 1.9 for flat Mo(100). On flat Cu(100) they gave a rise of 2 to 4%, where this model gives under 0.5%."], "members": [{"member": "NiAl(110)", "note": "It has one in each 93 Å².", "r²SCAN": 16.6, "PBEsol": 14.9, "LAK": 16.1}, {"member": "NiSi(010)", "note": "It has one in each 114 Å².", "r²SCAN": 23.4, "PBEsol": 21.5, "LAK": 23.7}, {"member": "NiSi2(111), ending in Si that lies 0.78 Å above the next layer, of Ni", "note": "It has one in each 151 Å².", "r²SCAN": 6.4, "PBEsol": 6.3, "LAK": 6.5}], "agreement": {"margin": 1.5, "all methods": {"on_each_member's_sign": {"agree": 3, "disagree": 0}, "on_each_pair's_order": {"agree": 3, "disagree": 0}}, "PBEsol against r²SCAN": {"on_each_member's_sign": {"agree": 3, "disagree": 0}, "on_each_pair's_order": {"agree": 3, "disagree": 0}, "mean_difference": -1.23, "mean_absolute_difference_as_percent_of_the_mean_size": 8.0, "mean_absolute_difference_in_changes_between_members_as_percent_of_their_mean_size": 10.6}, "LAK against r²SCAN": {"on_each_member's_sign": {"agree": 3, "disagree": 0}, "on_each_pair's_order": {"agree": 3, "disagree": 0}, "mean_difference": -0.0333, "mean_absolute_difference_as_percent_of_the_mean_size": 1.9, "mean_absolute_difference_in_changes_between_members_as_percent_of_their_mean_size": 4.7}}}, {"quantity": "the rise in resistivity times thickness for one defect on each nm², in µΩ cm nm", "methods_and_checks": ["Plane-wave PAW DFT in the DFT code gave the probabilities with which the face reflects each Bloch state at the Fermi level of a half-infinite crystal into each other one. Boltzmann's equation then gave what that costs a current along the face, with the crystal's own band velocities and one mean free path for all states. Nothing is fitted. Structures were relaxed in r²SCAN (with rVV10 under a sheet), in cells about 1 nm wide, but for steps and ordered layers. A learned potential first relaxed any defects and roughness, and annealed or melted any cover that was laid at random, which may have ordered. All methods share those structures. Faces and their endings were chosen by their geometry, and not by their energies. drift_lost is 0 for a face that keeps every electron's velocity along it, and 1 for a diffuse one, and it passes 1 where electrons are turned back. One minus it is the specularity that gives a thick film the same resistivity under Fuchs' boundary condition on this crystal's own Fermi surface. That isn't the one that the free-electron formula would fit, nor the share that keeps its wavevector. The added resistivity times the thickness is for one such face on a film that is much thicker than the mean free path, and doesn't depend on that path. Both are means over the current's directions in the face, unless one is named. A point defect's cross-section is the rise in drift_lost over the flat bare face's, times the area for each defect. The atoms are frozen. Left out are roughness on scales beyond the cell, any conduction by surface states or by a covering layer itself, collisions while an electron lingers at the face, and a thin film's own quantised bands. This method missed its lab check. The main method differed from 14 measured rises in resistivity of thin single-crystal films, of 6 elemental metals, by a factor of 1.8 on average (all too low), with a guessed roughness or cover and the other face diffuse. In the one magnet it was over fourfold too low. It differed from 12 measured effects of covering or roughening a face by a factor of 2.0 on average, and on differences between one metal's covers did hardly better than predicting none. Nearly all of those measurements are from one laboratory. No compound has a firm check. Earlier calculations of scattering at faces missed too. For adsorbates in eight small cells, a cutoff of 570 eV, a thicker slab and a denser self-consistent mesh each moved drift_lost by at most 1.5%, four times the summed k-points by at most 3% (but one bare face's by 7%), and a deeper and finer relaxation by at most 6%. Cells 1.5 times as wide moved it by at most 3% for four rough faces and by +13% for an oxidised one, and raised four lone adsorbates' cross-sections by 0 to 23%. A smearing of 0.2 eV can itself change a face's reflections. Quantum wave packets, in tight-binding models fitted to DFT, were run on wide unrelaxed films 4 to 10 nm thick, with a lifetime of 15 fs. Their rise over the bulk's resistivity was the following multiple of this model's for the same finite film: 1.07 to 1.4 for rough Cu(111) and Cu(100), 1.4 to 1.6 for rough Rh(111), 1.6 to 2.4 for rough Mo(100), 0.8 to 0.9 for flat Cu(111), 1.2 to 1.3 for flat Rh(111), and 1.6 to 1.9 for flat Mo(100). On flat Cu(100) they gave a rise of 2 to 4%, where this model gives under 0.5%."], "members": [{"member": "NiAl(110)", "note": "It has one in each 93 Å².", "r²SCAN": 2.3, "PBEsol": 2.05, "LAK": 2.25}, {"member": "NiSi(010)", "note": "It has one in each 114 Å².", "r²SCAN": 5.06, "PBEsol": 4.67, "LAK": 5.15}, {"member": "NiSi2(111), ending in Si that lies 0.78 Å above the next layer, of Ni", "note": "It has one in each 151 Å².", "r²SCAN": 1.94, "PBEsol": 1.77, "LAK": 2.02}], "agreement": {"margin": 0.2, "all methods": {"on_each_member's_sign": {"agree": 3, "disagree": 0}, "on_each_pair's_order": {"agree": 3, "disagree": 0}}, "PBEsol against r²SCAN": {"on_each_member's_sign": {"agree": 3, "disagree": 0}, "on_each_pair's_order": {"agree": 3, "disagree": 0}, "mean_difference": -0.27, "mean_absolute_difference_as_percent_of_the_mean_size": 8.7, "mean_absolute_difference_in_changes_between_members_as_percent_of_their_mean_size": 7.1}, "LAK against r²SCAN": {"on_each_member's_sign": {"agree": 3, "disagree": 0}, "on_each_pair's_order": {"agree": 3, "disagree": 0}, "mean_difference": 0.04, "mean_absolute_difference_as_percent_of_the_mean_size": 2.4, "mean_absolute_difference_in_changes_between_members_as_percent_of_their_mean_size": 4.5}}}]}